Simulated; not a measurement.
{"material": "amorphous Dy₂Zr₂O₇ on monolayer MoS₂", "family": "amorphous insulators on monolayer channels", "design": {"channel": "MoS2", "host": "Zr", "guest": "Dy", "share": 0.5, "nitrogen": 0}, "what": "one periodic stack of partly crystallised Dy₂Zr₂O₇ and monolayer MoS₂, with two interfaces", "formula": "Dy20Mo12Zr20H8O74S24", "method": "A stack is periodic, with one perfect trigonal prismatic sheet of 12 formula units between the two faces of a film of the insulator. The film was melted and quenched alone by the learned potential PET-MAD, with every mass set to 25 u, and four hydrogens on each face, which extra anions balance (two H₂O in an oxide). Restraints kept it within 21 Å, the anions apart, and each hydrogen on an anion near its face. That potential, with D3's dispersion, laid the sheet on the film and set the stack's height. Then r²SCAN+rVV10 relaxed its atoms for up to about eight steps at Γ, and r²SCAN at one other k-point lined up the sheet and the film's middle by the potentials at their atoms. The insulator's edges are medians over 6 cells of the glass alone, which PET-MAD quenched and r²SCAN relaxed. They are from PBE0 with 1/ε∞ of exact exchange, in one snapshot of PET-MAD's zero-point and 300 K vibrations. The sheet is cut from the 2H crystal, as r²SCAN+rVV10 relaxes that. Its edges are the free sheet's in HSE06, each moved as spin–orbit coupling moves r²SCAN's. The code is our DFT code, but for the crystal, the spin–orbit shifts and the glass's ε∞, which are VASP's.", "check_against_measurements": {"summary": "This method failed its check, against 20 barriers for holes by photoemission on MoS₂ and WS₂ of one or more layers. A change of insulator was 1.31 eV off (root mean square), where 0.5 was allowed and predicting no change gives 1.28. The values were 1.0 eV off, and the worst, one each of TiO₂ and ZnO, 2.5 eV. Three changes of channel on silica were 0.95 eV off, against 0.57. Six conduction edges by internal photoemission were from 0.4 eV too low to 1.4 eV too high. These figures are from before hydrogen was tethered to the anions in the melt. The channel's gap, which the barrier for electrons subtracts, is unchecked, as are the density, the permittivity and the bonds.", "properties": {}}, "known_limit": "Where our DFT code holds a lanthanide's 4f shell in the core, it uses pslibrary's PAW files with an added f projector. That projector was set by agreement with VASP, so a repeat in VASP isn't wholly independent.", "caveats": ["The barriers rest on the dipoles of the film's faces, which the potential and the assumed amount of hydrogen set, and the standard errors leave that out. The potential feels no long-range field, and nothing keeps a film unpolarised. So a stack's barriers are for the film's middle, between faces whose own can differ by 2 eV. An insulator that is grown on a sheet may meet it quite differently, and its screening of the sheet's gap isn't included.", "A stack has a gap if r²SCAN gives it over 0.3 eV at its one k-point. The others are averaged in, and the mean is unsound if they are the majority.", "The learned potential treated Dy as Y. DFT has Dy with its 4f shell in the core, so the edges leave out any 4f levels.", "By our own rule, a cell is partly crystallised if its cations' strongest Bragg peak is over half a perfect crystal's. Glassy ones have 0.15 to 0.4 of it, and some lie between.", "The hybrid's gaps of these glasses can miss those of real films by about 2 eV either way. Silica's is 9.9 eV against a measured 8.9 (Afanas'ev and Stesmans, 2000).", "The quick quench leaves defects in some films, such as molecules of water, or silicon with under four anions."], "against_photoemission": "This very pair wasn't compared. In the check's ZrO₂ on monolayer MoS₂, the barrier for holes is 1.51 eV below one group's measured value. In the check's ZrO₂ on multilayer MoS₂, the barrier for holes is 0.23 eV above one group's measured value. Those two groups' measurements conflict by about 1.7 eV, once the calculated change with thickness is allowed for. This design may miss by another amount.", "this_stack": {"electron_barrier_ev": 2.97, "hole_barrier_ev": 0.72, "r2scan_gap_at_one_k_point_ev": 1.803}, "mean_of_all_stacks": {"electron_barrier_ev": 2.941, "hole_barrier_ev": 0.747, "percent_with_a_gap": 100.0}, "partly_crystallised": true, "strongest_bragg_peak_of_the_cations": 0.659, "closest_pair_across_without_hydrogen": {"atoms": "S–O", "angstrom": 2.91}, "hydrogens_on_no_anion": 0, "oxygens_with_two_or_more_hydrogens": 0, "quench_ps": 15.0, "structure_from_learned_potential": {"lattice_angstrom": [[11.0, 0.0, 0.0], [-5.5, 9.526, 0.0], [0.0, 0.0, 23.777]], "sites_fractional": [["Mo", 0.1837, 0.6996, 0.0681], ["S", 0.8522, 0.367, 0.0016], ["S", 0.8514, 0.3663, 0.1331], ["Mo", 0.3509, 0.0344, 0.0687], ["S", 0.0183, 0.7005, 0.0022], ["S", 0.0174, 0.7002, 0.1332], ["Mo", 0.1832, 0.1996, 0.068], ["S", 0.8514, 0.8657, 0.0018], ["S", 0.8499, 0.8662, 0.1329], ["Mo", 0.3509, 0.5322, 0.0679], ["S", 0.0179, 0.1995, 0.0018], ["S", 0.0152, 0.1987, 0.1331], ["Mo", 0.5163, 0.8656, 0.0675], ["S", 0.1845, 0.5328, 0.0022], ["S", 0.1831, 0.5318, 0.133], ["Mo", 0.5193, 0.3681, 0.0675], ["S", 0.1841, 0.0333, 0.0027], ["S", 0.1812, 0.033, 0.1337], ["Mo", 0.6847, 0.6994, 0.0675], ["S", 0.3516, 0.366, 0.003], ["S", 0.3521, 0.3665, 0.1328], ["Mo", 0.8514, 0.0324, 0.0668], ["S", 0.5164, 0.6992, 0.0027], ["S", 0.5178, 0.6999, 0.133], ["Mo", 0.6861, 0.2013, 0.0665], ["S", 0.3491, 0.8682, 0.0039], ["S", 0.3512, 0.8658, 0.1337], ["Mo", 0.8514, 0.5327, 0.0676], ["S", 0.5175, 0.201, 0.0024], ["S", 0.5228, 0.204, 0.1315], ["Mo", 0.0165, 0.8659, 0.0678], ["S", 0.685, 0.533, 0.002], ["S", 0.6854, 0.534, 0.1332], ["Mo", 0.0165, 0.3649, 0.0675], ["S", 0.6832, 0.032, 0.0016], ["S", 0.6844, 0.0334, 0.1307], ["Dy", 0.2883, 0.8182, 0.5283], ["Dy", 0.3896, 0.361, 0.5024], ["O", 0.5495, 0.1876, 0.4713], ["O", 0.9358, 0.7124, 0.6444], ["O", 0.2356, 0.8907, 0.4438], ["O", 0.8719, 0.084, 0.4779], ["O", 0.0975, 0.1238, 0.7885], ["O", 0.9991, 0.316, 0.6436], ["O", 0.3639, 0.0537, 0.2371], ["Zr", 0.9636, 0.5553, 0.7903], ["O", 0.439, 0.749, 0.5693], ["O", 0.4194, 0.0416, 0.8854], ["O", 0.3898, 0.2152, 0.5717], ["Zr", 0.3948, 0.6009, 0.7218], ["O", 0.3006, 0.4163, 0.6761], ["Zr", 0.8794, 0.077, 0.2994], ["O", 0.6209, 0.4269, 0.5284], ["O", 0.1425, 0.8228, 0.7506], ["O", 0.0852, 0.1682, 0.3406], ["Zr", 0.7523, 0.8646, 0.4328], ["Zr", 0.362, 0.0302, 0.7227], ["O", 0.9047, 0.6262, 0.2678], ["Zr", 0.5803, 0.682, 0.5484], ["O", 0.7727, 0.7565, 0.4968], ["O", 0.3888, 0.2547, 0.3236], ["O", 0.6732, 0.625, 0.6081], ["O", 0.2733, 0.9152, 0.6483], ["O", 0.4706, 0.0051, 0.563], ["O", 0.5303, 0.3951, 0.8096], ["O", 0.8444, 0.3589, 0.4078], ["Zr", 0.0086, 0.9056, 0.7831], ["O", 0.4167, 0.9113, 0.7787], ["O", 0.5612, 0.8199, 0.689], ["O", 0.8088, 0.3616, 0.7949], ["Dy", 0.8234, 0.5562, 0.58], ["O", 0.6489, 0.7115, 0.3766], ["O", 0.8544, 0.655, 0.8002], ["O", 0.005, 0.9538, 0.6986], ["Zr", 0.1913, 0.7643, 0.3741], ["O", 0.6328, 0.6066, 0.2737], ["O", 0.2227, 0.1683, 0.4578], ["O", 0.9204, 0.591, 0.4919], ["Zr", 0.4289, 0.6848, 0.4099], ["O", 0.3866, 0.7946, 0.3478], ["O", 0.4937, 0.3765, 0.4201], ["Zr", 0.2642, 0.8514, 0.8374], ["Dy", 0.7006, 0.1333, 0.434], ["O", 0.2065, 0.3059, 0.2547], ["O", 0.3775, 0.7818, 0.8917], ["Zr", 0.6017, 0.2204, 0.5587], ["O", 0.707, 0.1346, 0.6135], ["O", 0.0713, 0.1192, 0.6051], ["O", 0.1215, 0.6351, 0.5843], ["O", 0.4717, 0.5905, 0.4745], ["Dy", 0.4747, 0.984, 0.2967], ["Dy", 0.7859, 0.7956, 0.671], ["O", 0.5809, 0.6144, 0.883], ["Dy", 0.0076, 0.8145, 0.4721], ["O", 0.6857, 0.0854, 0.8427], ["Zr", 0.0487, 0.1508, 0.4281], ["Dy", 0.3821, 0.1267, 0.4059], ["Dy", 0.714, 0.4398, 0.4459], ["O", 0.9581, 0.9355, 0.4128], ["O", 0.1062, 0.8881, 0.8528], ["O", 0.9369, 0.9278, 0.2828], ["O", 0.0988, 0.3517, 0.4098], ["Zr", 0.8413, 0.7174, 0.3158], ["O", 0.9441, 0.2876, 0.2927], ["Zr", 0.114, 0.7114, 0.6658], ["O", 0.7182, 0.4998, 0.3536], ["O", 0.2843, 0.4493, 0.7837], ["Dy", 0.0247, 0.4558, 0.4724], ["Zr", 0.5675, 0.9242, 0.6177], ["Dy", 0.2049, 0.4843, 0.6069], ["O", 0.9826, 0.7084, 0.378], ["Dy", 0.5781, 0.211, 0.8187], ["Dy", 0.0583, 0.1788, 0.6989], ["O", 0.5743, 0.8765, 0.4476], ["O", 0.5031, 0.6977, 0.7958], ["O", 0.2428, 0.6578, 0.4459], ["O", 0.5747, 0.1473, 0.7265], ["O", 0.2852, 0.3506, 0.8844], ["O", 0.1132, 0.5559, 0.3343], ["O", 0.681, 0.0035, 0.2598], ["O", 0.5625, 0.1214, 0.3632], ["Dy", 0.2034, 0.092, 0.28], ["Dy", 0.9105, 0.1731, 0.5685], ["O", 0.5819, 0.5789, 0.7151], ["Zr", 0.1507, 0.3903, 0.3275], ["O", 0.2612, 0.6436, 0.6811], ["O", 0.4107, 0.4892, 0.5765], ["O", 0.8, 0.2928, 0.5206], ["Dy", 0.8023, 0.2832, 0.6929], ["Dy", 0.4856, 0.3995, 0.6441], ["O", 0.8323, 0.1059, 0.7206], ["O", 0.7874, 0.8354, 0.7733], ["Dy", 0.648, 0.9415, 0.7702], ["O", 0.6819, 0.362, 0.6293], ["O", 0.1407, 0.9029, 0.5469], ["Zr", 0.2115, 0.0561, 0.6062], ["O", 0.7973, 0.0405, 0.3723], ["O", 0.1006, 0.3565, 0.5293], ["O", 0.3619, 0.5148, 0.3527], ["O", 0.9752, 0.5254, 0.7097], ["O", 0.1512, 0.6263, 0.8329], ["Dy", 0.3399, 0.5717, 0.8637], ["O", 0.3447, 0.1174, 0.7937], ["Zr", 0.6471, 0.6113, 0.7995], ["Zr", 0.2979, 0.2808, 0.8135], ["O", 0.2574, 0.9544, 0.3341], ["Dy", 0.8874, 0.4517, 0.321], ["Zr", 0.5122, 0.4548, 0.3418], ["O", 0.7201, 0.8912, 0.5908], ["O", 0.3202, 0.1711, 0.6798], ["H", 0.4065, 0.0995, 0.202], ["H", 0.6806, 0.9961, 0.219], ["H", 0.6413, 0.5766, 0.2365], ["H", 0.234, 0.3522, 0.2187], ["H", 0.7839, 0.1501, 0.8491], ["H", 0.3665, 0.0721, 0.9077], ["H", 0.6348, 0.6998, 0.904], ["H", 0.4594, 0.8666, 0.9042]]}, "structure_after_r2scan": {"lattice_angstrom": [[11.0, 0.0, 0.0], [-5.5, 9.526, 0.0], [0.0, 0.0, 23.777]], "sites_fractional": [["Mo", 0.2143, 0.7412, 0.0647], ["S", 0.8814, 0.409, 0.9984], ["S", 0.8816, 0.408, 0.1301], ["Mo", 0.3808, 0.075, 0.0654], ["S", 0.0482, 0.7411, 0.9985], ["S", 0.0483, 0.7423, 0.1305], ["Mo", 0.2146, 0.2425, 0.0641], ["S", 0.8812, 0.9071, 0.9979], ["S", 0.8814, 0.9088, 0.1296], ["Mo", 0.3816, 0.5749, 0.0645], ["S", 0.0487, 0.2417, 0.9976], ["S", 0.0465, 0.2404, 0.1295], ["Mo", 0.5472, 0.9082, 0.0642], ["S", 0.2144, 0.5739, 0.9986], ["S", 0.2137, 0.5734, 0.1301], ["Mo", 0.5488, 0.4096, 0.065], ["S", 0.2153, 0.0755, 0.9987], ["S", 0.212, 0.0753, 0.1301], ["Mo", 0.7149, 0.7417, 0.0644], ["S", 0.3833, 0.4091, 0.9991], ["S", 0.3812, 0.4088, 0.1303], ["Mo", 0.8817, 0.0746, 0.0633], ["S", 0.5481, 0.7423, 0.9991], ["S", 0.5481, 0.742, 0.1302], ["Mo", 0.7152, 0.2423, 0.0639], ["S", 0.3798, 0.9093, 0.0002], ["S", 0.3813, 0.9067, 0.1304], ["Mo", 0.8819, 0.5753, 0.0648], ["S", 0.547, 0.242, 0.999], ["S", 0.55, 0.2432, 0.1299], ["Mo", 0.0477, 0.9078, 0.0641], ["S", 0.7154, 0.5749, 0.9988], ["S", 0.7157, 0.5762, 0.1306], ["Mo", 0.0473, 0.407, 0.0641], ["S", 0.7139, 0.075, 0.9979], ["S", 0.7157, 0.0756, 0.1286], ["Dy", 0.2769, 0.8036, 0.5299], ["Dy", 0.3823, 0.3458, 0.5038], ["O", 0.5422, 0.1766, 0.4723], ["O", 0.9239, 0.6989, 0.6469], ["O", 0.2283, 0.8793, 0.4449], ["O", 0.8631, 0.0693, 0.4783], ["O", 0.0872, 0.111, 0.7892], ["O", 0.9905, 0.3029, 0.6445], ["O", 0.3669, 0.0561, 0.2373], ["Zr", 0.9509, 0.5389, 0.7919], ["O", 0.4268, 0.7324, 0.571], ["O", 0.4103, 0.033, 0.8862], ["O", 0.3827, 0.2016, 0.5736], ["Zr", 0.3861, 0.5886, 0.7215], ["O", 0.293, 0.4056, 0.6763], ["Zr", 0.8693, 0.0629, 0.3008], ["O", 0.6117, 0.4134, 0.53], ["O", 0.1362, 0.8143, 0.7519], ["O", 0.0759, 0.1549, 0.3412], ["Zr", 0.7429, 0.8509, 0.4339], ["Zr", 0.3492, 0.018, 0.7232], ["O", 0.8954, 0.6133, 0.2692], ["Zr", 0.57, 0.6671, 0.5492], ["O", 0.7628, 0.7408, 0.4975], ["O", 0.3807, 0.242, 0.3266], ["O", 0.6619, 0.6098, 0.6092], ["O", 0.2629, 0.9022, 0.6488], ["O", 0.4624, 0.9905, 0.5628], ["O", 0.518, 0.3819, 0.8121], ["O", 0.8367, 0.3445, 0.4088], ["Zr", 0.9964, 0.8928, 0.7839], ["O", 0.4112, 0.9058, 0.7802], ["O", 0.5522, 0.8047, 0.6893], ["O", 0.7979, 0.3451, 0.7959], ["Dy", 0.8143, 0.5443, 0.5813], ["O", 0.6426, 0.6973, 0.3773], ["O", 0.8419, 0.6393, 0.8009], ["O", 0.9925, 0.9392, 0.7003], ["Zr", 0.1839, 0.7516, 0.3758], ["O", 0.6249, 0.5899, 0.2745], ["O", 0.2134, 0.1532, 0.4589], ["O", 0.9119, 0.5773, 0.4929], ["Zr", 0.4178, 0.6704, 0.4119], ["O", 0.3781, 0.7821, 0.3492], ["O", 0.4862, 0.3633, 0.4218], ["Zr", 0.2537, 0.8402, 0.8372], ["Dy", 0.6933, 0.1205, 0.436], ["O", 0.2046, 0.2948, 0.2555], ["O", 0.3669, 0.772, 0.8932], ["Zr", 0.5937, 0.2067, 0.5599], ["O", 0.6979, 0.1212, 0.6145], ["O", 0.0609, 0.1045, 0.6062], ["O", 0.1104, 0.6217, 0.5862], ["O", 0.4615, 0.5751, 0.4752], ["Dy", 0.4658, 0.9719, 0.2985], ["Dy", 0.7729, 0.7806, 0.6724], ["O", 0.5642, 0.6056, 0.8846], ["Dy", 0.9981, 0.8005, 0.4728], ["O", 0.6768, 0.072, 0.8429], ["Zr", 0.0405, 0.1368, 0.4291], ["Dy", 0.3747, 0.1139, 0.4078], ["Dy", 0.7064, 0.4256, 0.4477], ["O", 0.9479, 0.9211, 0.4127], ["O", 0.0963, 0.8756, 0.854], ["O", 0.9275, 0.9148, 0.284], ["O", 0.0904, 0.3376, 0.411], ["Zr", 0.8341, 0.7053, 0.3183], ["O", 0.9378, 0.2752, 0.2936], ["Zr", 0.1033, 0.6978, 0.6671], ["O", 0.7118, 0.4871, 0.3558], ["O", 0.2754, 0.4353, 0.7835], ["Dy", 0.0148, 0.4415, 0.4735], ["Zr", 0.5584, 0.9102, 0.6179], ["Dy", 0.1957, 0.4714, 0.6075], ["O", 0.9757, 0.6961, 0.3794], ["Dy", 0.5666, 0.1941, 0.8178], ["Dy", 0.0482, 0.1646, 0.6992], ["O", 0.5648, 0.8613, 0.4494], ["O", 0.4913, 0.6857, 0.7959], ["O", 0.2326, 0.6446, 0.4475], ["O", 0.5627, 0.1376, 0.726], ["O", 0.2703, 0.3409, 0.8857], ["O", 0.1056, 0.5428, 0.3367], ["O", 0.6724, 0.9987, 0.2593], ["O", 0.5548, 0.1077, 0.3649], ["Dy", 0.198, 0.0812, 0.2829], ["Dy", 0.9011, 0.1594, 0.5695], ["O", 0.5748, 0.566, 0.7165], ["Zr", 0.1436, 0.3773, 0.329], ["O", 0.2506, 0.6315, 0.6832], ["O", 0.4007, 0.4741, 0.5771], ["O", 0.7912, 0.2767, 0.5204], ["Dy", 0.7923, 0.2699, 0.693], ["Dy", 0.476, 0.3859, 0.6446], ["O", 0.821, 0.0899, 0.7205], ["O", 0.7757, 0.8218, 0.7755], ["Dy", 0.6375, 0.9265, 0.7706], ["O", 0.6758, 0.3498, 0.6299], ["O", 0.1307, 0.8884, 0.5477], ["Zr", 0.2019, 0.0425, 0.6068], ["O", 0.7838, 0.0239, 0.3727], ["O", 0.0903, 0.3421, 0.5306], ["O", 0.3546, 0.5032, 0.3538], ["O", 0.9642, 0.5119, 0.7114], ["O", 0.1419, 0.6144, 0.8334], ["Dy", 0.3246, 0.5607, 0.8617], ["O", 0.3338, 0.1054, 0.7947], ["Zr", 0.6348, 0.5964, 0.8008], ["Zr", 0.2861, 0.2679, 0.8152], ["O", 0.2507, 0.9418, 0.3342], ["Dy", 0.8799, 0.439, 0.3228], ["Zr", 0.5061, 0.4438, 0.3442], ["O", 0.7099, 0.8761, 0.5913], ["O", 0.3048, 0.1571, 0.681], ["H", 0.4226, 0.1187, 0.2075], ["H", 0.6759, 0.0023, 0.2186], ["H", 0.6409, 0.5593, 0.2386], ["H", 0.2551, 0.352, 0.2236], ["H", 0.7754, 0.1404, 0.8461], ["H", 0.3514, 0.0662, 0.9021], ["H", 0.6124, 0.7005, 0.8988], ["H", 0.45, 0.8595, 0.9029]]}, "definitions": "The barrier for holes is the channel's valence edge less the insulator's, and that for electrons is the insulator's conduction edge less the channel's. By our own rule, the glass's valence edge passes over one filled level for every 20 anions, which in oxides usually puts it 0.2 to 0.7 eV under the highest, and with nitrogen can put it further. Its conduction edge passes over up to as many empty levels that are spread over fewer than ten atoms.", "run_times": ["r²SCAN and HSE06 on the channel in our DFT code, 2 runs (3 to 12 atoms): 8 to 30 s each on 16 vCPUs (AMD EPYC, Intel Xeon).", "melt, quench and vibrations of the glass with PET-MAD, 6 runs (99 atoms): 1,645 to 2,192 s each on 4 vCPUs (AMD EPYC).", "r²SCAN relaxation of the glass in our DFT code, 6 runs (99 atoms): 100 to 491 s each on 16 vCPUs (AMD EPYC, Intel Xeon).", "levels of the glass in our DFT code, once with HSE06 and twice with dielectric-dependent PBE0, 6 runs (99 atoms): 226 to 477 s each on 16 vCPUs (AMD EPYC, Intel Xeon).", "melt and quench of the film with PET-MAD, 16 runs (122 atoms): 630 to 2,782 s each on 4 vCPUs (AMD EPYC, Intel Xeon).", "relaxation of the sheet on the film with PET-MAD and D3, 16 runs (158 atoms): 476 to 1,164 s each on 4 vCPUs (AMD EPYC).", "r²SCAN+rVV10 relaxation of the stack in our DFT code, 16 runs (158 atoms): 69 to 206 s each on 16 vCPUs (AMD EPYC, Intel Xeon)."]}